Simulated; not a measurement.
{"formula": "BaSrMgSi2O7", "space_group": "P2_1", "property": "point defect", "of": {"defect": "Li on Sr's site"}, "method": {"name": "r²SCAN supercell at one k-point, searched from several starting structures in PBEsol, corrected for its size, and set against HSE06's band edges", "program": "VASP 6.6.1, with our DFT code for the band edges and the permittivity, and pydefect 0.10.1 for the correction", "known_error": "Twenty-four acceptors' levels were 0.26 eV from measured ones on average, and mostly too deep, and localised holes were up to 0.8 eV too deep; formation energies were 0.5 eV off for Schottky and Frenkel pairs, nearly all in halides, and a like calculation of neutral oxygen vacancies was 0.8 eV off."}, "notes": ["Charges from +1 to −1 were calculated, in a supercell of 48 atoms whose images lie 9.6 Å apart. There, at one mean-value k-point, away from Γ, VASP relaxed nine defect structures with PBEsol, and then, with r²SCAN, the best at each charge that the defect held. A relaxation stops, often at its first step in the second functional, once it is predicted to gain under 4 meV more in the first or 8 meV in the second, and that gain is counted. One that runs out of steps may have up to 50 meV left. The size correction (after Kumagai and Oba) uses a static permittivity of 7.1 to 8.4 by axis.", "The remaining notes are on the crystal's structure and ground state.", "The gap in r²SCAN is typically 20 to 30% too narrow, by our tests."], "caution": "Some of these results are doubtful; see the notes after them.", "values": {"host_band_gap_eV": 6.3, "stable_charges": [0, -1], "further_charges_may_be_stable": true, "transition_levels": [{"charges": "0/-1", "above_valence_band_eV": 1.79, "below_conduction_band_eV": 4.51, "kind": "hole localised at the defect"}], "formation_energy_with_fermi_level_at_valence_band_top_eV": {"0": 2.12, "-1": 3.91}, "formation_energy_with_fermi_level_in_mid_gap_eV": 0.77, "growth_for_these_energies": {"favours_the_defect": "most", "chemical_potentials_from_elements_at_0_K_eV": {"Li": -3.04, "Sr": -6.07}, "in_equilibrium_with": ["O₂ gas at 1000 K and 1 bar", "solid Sr₂MgSi₂O₇ from the Materials Project", "solid Li₂SiO₃ from the Materials Project", "solid Mg₂SiO₄ from the Materials Project", "solid SrMgSi₂O₆ from our own calculations"]}, "unpaired_electrons": {"0": 1, "-1": 0}, "capture_of_a_carrier": {"charge_before": 0, "captures": "electron", "zero_phonon_line_eV": 4.51, "relaxation_energy_eV": 1.32, "mean_phonon_energy_meV": 69, "huang_rhys_factor": 19.0, "classical_barrier_to_nonradiative_capture_eV": 1.93, "emission_peak_if_radiative_eV": 3.19, "emission_width_at_300_K_eV": 0.76}}, "structure": {"cell": {"a": 5.275, "b": 8.122, "c": 8.126, "beta": 90.91}, "sites": [["Ba", "2a", 0.0131, 0, 0.0881], ["Sr", "2a", 0.0042, 0.6662, 0.4162], ["Mg", "2a", 0.4979, 0.8335, 0.747], ["Si", "2a", 0.4446, 0.4708, 0.6016], ["Si", "2a", 0.4562, 0.1952, 0.8767], ["O", "2a", 0.2397, 0.6911, 0.1273], ["O", "2a", 0.2513, 0.9727, 0.4045], ["O", "2a", 0.2953, 0.4111, 0.4347], ["O", "2a", 0.3109, 0.0274, 0.8189], ["O", "2a", 0.3122, 0.642, 0.6613], ["O", "2a", 0.3357, 0.2551, 0.0503], ["O", "2a", 0.3492, 0.3333, 0.7404]], "relaxed_in": "r²SCAN", "starting_structure": "a calculated one from the Materials Project"}, "ground_state": {"method": "r²SCAN", "program": "our DFT code", "energy_above_hull_meV_per_atom": 1, "magnetic_order": "none"}, "notes_on_the_results": {"notes": ["Aligned by the mean electrostatic potential, HSE06's valence-band top lies 0.81 eV below r²SCAN's, and its conduction-band bottom 0.27 eV above r²SCAN's, whose gap is 5.22 eV with the supercell's settings. Unless it is said below, a deep level stays put while those edges move, so its depth changes by that edge's shift.", "At the level (0/−1) the hole is localised on a single O (one with 1 Ba, 1 Si and 1 Sr neighbours). Its energy is taken from the orbital that it empties, in the distorted cell with that orbital filled, since r²SCAN would spread it out, and moves with the valence-band top from r²SCAN to HSE06. It isn't known whether the defect can turn positive, since no starting structure put a second hole into the first one's distortion.", "At a charge of −1, it has 3 O at 1.94 to 2.13 Å, where Sr had 8 O at 2.54 to 2.83 Å (of which 5 O are now 3.05 to 4.24 Å away), and lies 1.1 Å off the site. At a charge of 0 the defect has the localised hole. 76% of its orbital is on one O, with 18% on another O nearby. The first O's bond to Si, of 1.59 Å, lengthens by 0.06 Å, its bond to Sr, of 2.46 Å, lengthens by 0.19 Å, and its bond to Ba, of 2.69 Å, lengthens by 0.23 Å.", "These energies put the crystal 1 meV per atom above its competing phases of other formulas, which is within the functional's error, so it is taken as level with them, which narrows the chemical potentials' range or fixes them.", "At a charge of 0 the defect can capture an electron from the conduction-band bottom, which frees 4.51 eV. The atoms then move, by 3.1 amu^½ Å in mass-weighted distance, and give 1.32 eV to phonons, so the emission peaks at 3.19 eV. Of that relaxation, 0.46 eV is the correction for the cell's size, mostly for the ions' polarisation beyond it. The motion and its forces are only those within the cell. By the forces that set off that motion, the phonons' mean energy is 69 meV, and so the Huang–Rhys factor is 19. That makes the band 0.71 eV wide at half its height in the cold, and 0.76 eV at 300 K. The two states' parabolas cross 1.9 eV up, which is the classical barrier to capture without light. Any error in HSE06's gap passes into these energies. Stiff modes rule the phonons' mean energy, so the Huang–Rhys factor is a lower bound. In our tests in GaN, this method's emission peaks were 0.15 to 0.9 eV too low.", "By this method a hole also traps itself in the perfect crystal, by 0.84 eV, so no more than the rest of its depth binds it to the defect.", "With the Fermi level at the valence-band top, the formation energy is 3.66 eV at a charge of +1. By these runs that charge is never stable, and in a larger cell the defect may not keep it.", "O₂ is taken as no richer than at 1000 K and 1 bar, and all else is at 0 K. With the Fermi level less than 2.38 eV below the conduction-band bottom its energy is below zero, so it would form until it had pushed the Fermi level back.", "Only the nearest neighbours are listed, so longer bonds may be left out. HSE06 often makes so wide a gap too narrow, by a few tenths of an eV or, in the widest, by over 2 eV, so levels may lie further from one edge or both than is given, and one just inside the true gap may be missed. The edges' error also passes into the formation energies of charged states, and of those with a shallow or localised carrier."]}, "run_times": {"this_property": ["Our DFT code, r²SCAN single point (24 atoms, 24 k-points): 21 s on 4 vCPUs (Intel Xeon).", "Our DFT code, HSE06 single point (24 atoms, 16 k-points): 82 s on 16 vCPUs (Intel Xeon).", "Our DFT code, r²SCAN single point with band energies (24 atoms, 54 k-points, bands at 4 k-points): 32 s on 4 vCPUs (Intel Xeon).", "Our DFT code, r²SCAN DFPT Γ-point phonons, permittivity and Born charges with their ground state (24 atoms, 24 k-points, further k-points of its own for the field's response): 59 s on 16 vCPUs (AMD EPYC).", "pydefect, finite-size charge corrections, 19 runs: 2 to 3 s each on 4 vCPUs, summing to 40 s.", "Its runs, timed or not, include those on the perfect crystal, and any on an element, but not those behind its hull of competing phases."]}}